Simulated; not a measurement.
{"formula": "Cr2Rh9Pt", "space_group": "P-1", "property": "orbital make-up of the electronic states", "method": {"name": "r²SCAN, with Löwdin's projections of the states", "program": "our DFT code", "known_error": "In our tests on 61 crystals, our DFT code and VASP agreed within 0.05 eV on a centre and 1 point on a share nine times in ten, but another choice of orbitals often changes a share by 10 to 60% of itself, and typically moves a centre by 0.1 eV, or by 0.3 for an early metal's d and 0.7 for a metal's p."}, "notes": ["Our DFT code projects the states on free atoms' orbitals, made orthogonal by Löwdin's method, and our own script averages over energy, so counts and shares are approximate.", "A shell's centre is the mean energy of the middle 80% of its filled states, over all its element's atoms, and its marks are the means around their 10% and 90% points. Its count includes its share of the bonds, so a formally empty shell has one too.", "Energies are from the Fermi level, and states are counted down to −12 eV, or −17 for Cr 3d. A shell may have gaps between its marks, so its centre is a mean and needn't be a level. Weight in a distant band can pull a mark far out, and the centre too.", "Densities of states are of both spins, and are converged to about 5%, except beside narrow peaks and in dips. Those at the Fermi level are averaged over about 0.1 eV, so beside a steep edge they take in its tail.", "The rest of the states lies in shells that aren't named, such as most elements' outer s, or in no orbital, as between the atoms. Most metals' empty p shells aren't projected on, so their neighbours' counts and shares take in part of that weight.", "These states are calculated without spin–orbit coupling, which would split Pt 5d.", "The remaining notes are on the crystal's structure and ground state.", "r²SCAN puts the magnetic metals Cr, Fe and Co too low in energy beside many of their compounds, so one that has been made can seem unstable, most of all where that element is among its competing phases.", "r²SCAN can give a metal moments that are too large, or that the real one lacks, and can choose the wrong order."], "values": {"filled_shells": {"Cr 3d": {"electrons_per_atom": 4.9, "centre_eV": -2.2, "lower_mark_eV": -4.8, "upper_mark_eV": -0.5}, "Rh 4d": {"electrons_per_atom": 8.2, "centre_eV": -3.04, "lower_mark_eV": -5.4, "upper_mark_eV": -0.7}, "Pt 5d": {"electrons_per_atom": 8.8, "centre_eV": -4.0, "lower_mark_eV": -5.9, "upper_mark_eV": -1.2}}, "states_at_the_fermi_level_per_eV_per_atom": 1.02, "mean_states_per_eV_per_atom_in_ranges_from_the_fermi_level": {"−1.5 to 0 eV": 1.26, "−0.3 to 0 eV": 1.05, "0 to 0.3 eV": 1.08, "0 to 1.5 eV": 0.9}, "shares_at_the_fermi_level_percent": {"Rh 4d": 74, "Cr 3d": 14, "Pt 5d": 6, "the rest": 6}, "states_at_the_fermi_level_per_eV_per_atom_of_its_element": {"Cr 3d": 0.86, "Rh 4d": 1.01, "Pt 5d": 0.68}}, "structure": {"cell": {"a": 4.655, "b": 6.027, "c": 6.579, "alpha": 68.62, "beta": 90, "gamma": 74.98}, "sites": [["Cr", "2i", 0.415, 0.2514, 0.9198], ["Rh", "1a", 0, 0, 0], ["Rh", "2i", 0.0875, 0.2506, 0.5872], ["Rh", "2i", 0.1628, 0.4986, 0.1644], ["Rh", "2i", 0.2526, 0.7546, 0.756], ["Rh", "2i", 0.3319, 0.0038, 0.3278], ["Pt", "1h", 0.5, 0.5, 0.5]], "relaxed_in": "r²SCAN", "starting_structure": "a calculated one from the Alexandria database"}, "ground_state": {"method": "r²SCAN", "program": "our DFT code", "energy_above_hull_meV_per_atom": 29, "magnetic_order": "antiferromagnetic"}, "notes_on_the_results": {"notes": ["Within 1.5 eV of the Fermi level the density of states, per eV and atom and averaged over about 0.1 eV, is highest (1.50) at −1.45 eV. Within 1.5 eV of the Fermi level it is lowest (0.43) at +1.20 eV."]}, "run_times": {"this_property": ["Our DFT code, r²SCAN single point with density of states (24 atoms, 180 k-points, 1,089-point k-mesh for the density of states, spin-polarised): 8.2 min on 16 vCPUs (AMD EPYC)."]}}